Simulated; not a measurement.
{"formula": "Cu2RhF6", "space_group": "Pnnm", "property": "relaxed structure and formation energy", "method": {"name": "r²SCAN+U (U = 3 eV on Cu)", "program": "dft", "known_error": "On oxides, oxysalts and halides of mono- and divalent Cu in our tests, each left out of the fit of its elements' energies, it missed measured formation enthalpies by 0.02 eV per atom on average. Its competing phases and elements may have used one too. Put on one zero, their energies agreed within 0.13 meV per atom in nine of ten, but about one magnetic run in fifty ended in another state."}, "notes": ["A learned potential took the relaxation's first steps, and DFT finished it. No distortion of lower symmetry was looked for, except any that an order of spins or orbitals brings, so the crystal may be unstable against one.", "The hull is built from a list of measured and predicted phases of these elements, in the same method. Most of those were relaxed by a learned potential and then loosely by DFT, which in a few left the potential's cell as it was.", "The energies of the metals with a U, and of O₂, F₂ and Cl₂, each have a shift that is fitted to measured formation enthalpies.", "The states at the Fermi level are averaged over about 0.1 eV.", "A label such as F1 counts that element's sites, in the structure's order.", "The formation energy is relative to Cu's fitted energy, fcc Rh and F₂'s fitted energy.", "Our list of phases has no other structure of this formula, so none was compared.", "r²SCAN+U can choose the wrong magnetic order, or give one to a crystal that really has none."], "caution": "Some of these results are doubtful; see the notes after them.", "structure": {"cell": {"a": 4.699, "b": 5.628, "c": 8.721}, "sites": [["Cu", "4e", 0, 0, 0.1855], ["Rh", "2c", 0, 0.5, 0], ["F", "4g", 0.1788, 0.1777, 0], ["F", "8h", 0.2427, 0.6457, 0.1619]], "relaxed_in": "r²SCAN+U (U = 3 eV on Cu)", "before_relaxation": {"source": "a calculated one from the Alexandria database", "space_group": "Pnnm", "cell": {"a": 4.795, "b": 5.746, "c": 8.779}, "sites": [["Cu", "4e", 0, 0, 0.1866], ["Rh", "2c", 0, 0.5, 0], ["F", "4g", 0.175, 0.1781, 0], ["F", "8h", 0.2414, 0.6459, 0.164]]}}, "values": {"formation_energy_eV_per_atom": -1.687, "energy_above_hull_meV_per_atom": 106, "band_gap_eV": 0.0, "states_at_fermi_level_per_eV_per_atom": 0.38, "unenhanced_sommerfeld_coefficient_mJ_per_K2_per_mol_of_atoms": 0.91, "density_g_per_cm3": 4.95, "volume_Å3_per_atom": 12.81, "magnetic_order": "ferromagnetic", "kind_of_order_is_decided_in_this_method": false, "net_moment_μB_per_formula_unit": 1.0, "dimensions_of_bonding": 3, "is_polar": false, "nearest_neighbours_Å": {"Cu–F": 1.98, "Rh–F": 1.99}, "neighbours": {"Cu": "6 F (2 at 1.98, 2 at 2.08 and 2 at 2.31 Å) [CuF₆ octahedron, uneven bonds, angles 73 to 98°]", "Rh": "6 F (4 at 1.99 and 2 at 2.00 Å) [RhF₆ octahedron, angles 82 to 98°]", "F1": "1 Rh at 2.00 Å and 2 Cu at 2.08 Å", "F2": "2 Cu at 1.98 and 2.31 Å and 1 Rh at 1.99 Å"}, "shortest_distances_of_other_pairs_Å": {"Cu–Cu": 3.24, "Cu–Rh": 3.25}, "lowest_mixture_of_other_formulas": [{"formula": "CuF2", "space_group": "P2_1/c", "share_of_atoms": 0.667, "formation_energy_eV_per_atom": -1.878, "structure_is_from": "the Materials Project"}, {"formula": "RhF3", "space_group": "R-3c", "share_of_atoms": 0.296, "formation_energy_eV_per_atom": -1.827, "structure_is_from": "the Materials Project"}, {"formula": "Rh", "share_of_atoms": 0.037}], "energy_above_that_mixture_meV_per_atom": 106}, "notes_on_the_results": {"notes": ["The magnetic order is undecided, since the lowest states are too close to rank with confidence.", "Occupations of the d shells' natural orbitals, out of 1 for each spin, with U = 3 eV on Cu: Cu, majority 1.00 × 3, 0.99 × 2 and minority 1.00 × 3, 0.99, 0.57.", "The electrons with a U may settle in several states, and this is the lowest that a search found in this cell.", "The crystal comes out as a metal with its U, which suits insulators: a U favours moments, and an order of charges or orbitals that would open a gap can be missed."]}, "run_times": {"relaxation_and_ground_state": ["The learned potential PET-MAD, first guess at the structure, which DFT may not use (18 atoms): 25 s on 4 vCPUs (AMD EPYC).", "r²SCAN+U single point, 5 runs (18 atoms): from 12 s (24 k-points, spin-polarised, light settings) to 24 s (48 k-points, spin-polarised) on 4 vCPUs (AMD EPYC), summing to 89 s.", "r²SCAN+U single point, 18 runs (spin-polarised): from 9 s (18 atoms, 120 k-points, light settings) to 92 s (36 atoms, 192 k-points) on 16 vCPUs (AMD EPYC), summing to 7.5 min.", "r²SCAN+U search for the lowest filling of the orbitals, 2 runs (18 atoms, 12 k-points, spin-polarised, light settings): 14 s to 2.1 min each on 4 vCPUs (AMD EPYC).", "r²SCAN+U relaxation (18 atoms, 180 k-points, spin-polarised, 7 steps): 34 s on 16 vCPUs (AMD EPYC).", "r²SCAN+U single point with band energies, 2 runs (18 atoms, 384 k-points, spin-polarised): 25 s (bands at 4 k-points) and 51 s (bands at 195 k-points) on 16 vCPUs (AMD EPYC).", "Together these used 2.8 vCPU-hours."]}}